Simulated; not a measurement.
{"formula": "Mg3ZnO4", "space_group": "R-3m", "property": "surface energy and band edges", "of": {"face": "(0 1 -1 2)", "termination": "half a plane of O, with half a plane of Mg at 0.64 Å, half a plane of O at 1.28 Å and MgZn at 1.92 Å beneath it as cut"}, "method": {"name": "r²SCAN on a slab, with HSE06 for the band edges that are marked so", "program": "dft", "known_error": "In our tests on ten faces, ionisation energies were on average 0.4 eV off in HSE06 and 0.8 in r²SCAN, and up to 1.1 and 1.7 too low (MgO), and seven faces' affinities 0.3 and 0.4 eV off on average, and up to 0.9 and 1.2; the surface energy is untested."}, "notes": ["The band edges are the crystal's own, and leave out the face's states in the gap.", "The cut isn't flat, but goes round some atoms.", "The cut breaks 20.3 Mg–O (2.09 to 2.11 Å) and 13.5 Zn–O (2.13 Å) bonds per nm², for the two new faces together.", "The slab is bare and stoichiometric. A learned potential (PET-OMat) chose its cut and starting positions, from which r²SCAN relaxed it, with its middle held. A reconstruction may have been missed.", "The remaining notes are on the crystal's structure and ground state.", "The gap in r²SCAN is typically 20 to 30% too narrow, by our tests."], "caution": "Some of these results are doubtful; see the notes after them.", "structure": {"cell": {"a": 2.987, "c": 29.208}, "sites": [["Mg", "3a", 0, 0, 0], ["Mg", "6c", 0, 0, 0.2503], ["Zn", "3b", 0, 0, 0.5], ["O", "6c", 0, 0, 0.1237], ["O", "6c", 0, 0, 0.3748]], "relaxed_in": "r²SCAN", "starting_structure": "a calculated one from the Materials Project", "slab": {"atoms": 48, "thickness_A": 15.3, "surface_cell": {"a": 2.99, "b": 9.89, "gamma": 90.0}}}, "values": {"surface_energy_J_per_m2": 1.92, "ionisation_energy_eV": 7.24, "electron_affinity_eV": 3.12, "ionisation_energy_hse06_eV": 8.11, "electron_affinity_hse06_eV": 2.91, "gap_at_face_eV": 1.96, "filled_surface_states_above_valence_top_eV": 1.57, "empty_surface_states_below_conduction_bottom_eV": 0.59, "tensile_surface_stress_averaged_over_directions_N_per_m": 0.0, "outer_atoms_move_out_from_slab_middle_A": {"O": -0.32}}, "ground_state": {"method": "r²SCAN", "program": "dft", "energy_above_hull_meV_per_atom": 26, "magnetic_order": "none"}, "notes_on_the_results": {"notes": ["The surface stress isn't converged with thickness: a thinner slab gives -0.7 N/m."]}, "run_times": {"this_property": ["The learned potential PET-OMat, first guess at the structure, which DFT may not use (8 atoms): 10 s on 4 vCPUs (AMD EPYC).", "The learned potential PET-OMat, screening and relaxations of candidate slabs, 3 runs (at most 128 atoms): from 56 s (1 face) to 4.0 min (13 faces) on 16 vCPUs (AMD EPYC), summing to 6.3 min.", "r²SCAN relaxation in a fixed cell, 6 runs (cell with vacuum): from 10 s (32 atoms, 12 k-points, 5 steps) to 57 s (128 atoms, 6 k-points, 5 steps) on 16 vCPUs (AMD EPYC), summing to 2.5 min.", "r²SCAN single point, 6 runs: from 8 s (8 atoms, 168 k-points) to 27 s (40 atoms, 14 k-points, cell with vacuum) on 4 vCPUs (AMD EPYC), summing to 92 s.", "r²SCAN single point, 6 runs (cell with vacuum): from 10 s (32 atoms, 21 k-points) to 56 s (128 atoms, 8 k-points) on 16 vCPUs (AMD EPYC), summing to 2.3 min.", "r²SCAN single point with band energies, 3 runs (cell with vacuum): from 32 s (48 atoms, 21 k-points, bands at 27 k-points) to 78 s (128 atoms, 8 k-points, bands at 22 k-points) on 16 vCPUs (AMD EPYC), summing to 2.6 min.", "r²SCAN single point with band energies, 2 runs (8 atoms, bands at 1 k-point): 5 s (100 k-points) and 5 s (98 k-points) on 4 vCPUs (AMD EPYC).", "HSE06 single point with band energies (8 atoms, 100 k-points, bands at 1 k-point): 6 s on 16 vCPUs (AMD EPYC).", "HSE06 single point, 3 runs (cell with vacuum): from 20 s (32 atoms, 10 k-points) to 2.3 min (80 atoms, 6 k-points) on 16 vCPUs (AMD EPYC), summing to 3.5 min.", "Together these used 4.8 vCPU-hours.", "These runs were for 3 cuts of its faces together."]}}